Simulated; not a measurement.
{"formula": "SrNiPu2N4", "space_group": "Cmcm", "property": "electric field gradients and quadrupole couplings", "method": {"name": "r²SCAN", "program": "our DFT code", "known_error": "In our tests on 74 crystals, none a known magnet or with a U, 83 quadrupole couplings lay typically 10% from the measured ones, but small ones can be far off, and in four salts with nearly degenerate d orbitals Fe's Mössbauer splittings were mostly 1.6 to 3 times too large."}, "notes": ["The gradients are for atoms at rest. Vzz is the tensor's principal value of largest size. A coupling is the size of eQVzz/h, for the isotope's tabulated quadrupole moment Q (Stone, IAEA, INDC(NDS)-0833, 2021). A site's number counts its element's sites in the structure's order.", "Spin–orbit coupling is left out, which can move the gradients at and beside Pu. In our tests it moved some heavy elements' by next to nothing, and Bi's in Bi₂Se₃ by over half.", "The gradient at Ni is less sure than the known error says. In our repeats of gradients over 0.3 × 10²¹ V/m² that passed our other checks, our DFT code's and VASP's sizes differed by over a quarter at 17 of 48 sites of Ni and 12 of 44 of Ir, against 4% of all others.", "The gradients are those of the magnetic state, whose order, uneven filling of the orbitals or slight distortion can give a site a gradient or an asymmetry that the structure's symmetry forbids. Where it makes a site's atoms differ, the largest is given. An NQR line leaves out the hyperfine field of that order, which would split it.", "The remaining notes are on the crystal's structure and ground state.", "A partly filled 5f shell has several states in r²SCAN, and a calculation can end in one that is up to 0.1 eV per atom above the lowest, with another gap and another ranking of the magnetic orders. In our tests, r²SCAN's volumes for metals with moments on plutonium ran from 6% too small to 10% too large.", "The ground state's moments on plutonium are the spins alone, without the orbital moments that spin–orbit coupling brings. The real moments on plutonium, and their order, may be quite different, and in many such metals they vanish.", "DFT can miss strong correlation in the 5f bands of plutonium, so the real states at the Fermi level may be quite different.", "r²SCAN can give a metal moments that are too large, or that the real one lacks, and can choose the wrong order."], "caution": "Some of these results are doubtful; see the notes after them.", "structure": {"cell": {"a": 3.483, "b": 11.562, "c": 11.498}, "sites": [["Sr", "4c", 0, 0.0949, 0.25], ["Ni", "4c", 0, 0.8231, 0.25], ["Pu", "8f", 0, 0.3677, 0.0575], ["N", "4a", 0, 0, 0], ["N", "4c", 0, 0.4185, 0.25], ["N", "8f", 0, 0.2582, 0.6051]], "relaxed_in": "r²SCAN", "starting_structure": "a calculated one from the Alexandria database"}, "values": {"sites": {"Sr": {"Vzz_1e21_V_per_m2": -4.73, "asymmetry": 0.34, "isotope": "87Sr", "quadrupole_coupling_size_MHz": 34.9, "highest_NQR_line_MHz": 5.76}, "Ni": {"Vzz_1e21_V_per_m2": 5.34, "asymmetry": 0.45, "isotope": "61Ni", "quadrupole_coupling_size_MHz": 20.9, "highest_NQR_line_MHz": 10.8}, "Pu": {"Vzz_1e21_V_per_m2": null}, "N1": {"Vzz_1e21_V_per_m2": 3.05, "asymmetry": 0.11, "Vzz_axis": "at 88° to its shortest bond (to Pu)", "isotope": "14N", "quadrupole_coupling_size_MHz": 1.51, "highest_NQR_line_MHz": 1.17}, "N2": {"Vzz_1e21_V_per_m2": -3.74, "asymmetry": 0.4, "Vzz_axis": "along c", "isotope": "14N", "quadrupole_coupling_size_MHz": 1.85, "highest_NQR_line_MHz": 1.57}, "N3": {"Vzz_1e21_V_per_m2": 1.08, "asymmetry": 0.43, "Vzz_axis": "at 54° to its shortest bond (to Ni)", "isotope": "14N", "quadrupole_coupling_size_MHz": 0.532, "highest_NQR_line_MHz": 0.456}}}, "ground_state": {"method": "r²SCAN", "program": "our DFT code", "energy_above_hull_meV_per_atom": 0, "magnetic_order": "ferrimagnetic"}, "notes_on_the_results": {"notes": ["In 10²¹ V/m², Vzz comes out as +25.4 (asymmetry 0.11) at Pu. That isn't given as a value, since the f shell may be partly filled, and this calculation can't be relied on for which of its orbitals are filled.", "By Löwdin's projections, N1's p orbital along the axis of Vzz holds 1.27 electrons, and the two across it 1.35 each on average; N2's p orbital along the axis of Vzz holds 1.40 electrons, and the two across it 1.33 each on average; N3's p orbital along the axis of Vzz holds 1.33 electrons, and the two across it 1.34 each on average. These counts move charge from anions to cations, so they compare only between sites with like neighbours, and to about 0.03 electron. In our tests an imbalance of under 0.2 electron followed the gradient poorly.", "At Sr and Ni, a coarser mesh of k-points may change the gradient by up to a quarter, or by 0.04 × 10²¹ V/m² where it is small.", "The remaining notes are on the crystal's structure and ground state.", "Without a U, r²SCAN may turn an insulating nitride with moments into a metal: in our tests HSE06 opened a gap of over 0.3 eV in 12 of 40 such metals."]}, "run_times": {"this_property": ["Our DFT code, r²SCAN single point with electric field gradients, 2 runs (16 atoms, spin-polarised): 6.3 min (768 k-points) and 11 min (450 k-points) on 16 vCPUs (Intel Xeon).", "Our DFT code, r²SCAN single point (16 atoms, 450 k-points, spin-polarised): 8.2 min on 16 vCPUs (Intel Xeon).", "Together these used 6.7 vCPU-hours."]}}